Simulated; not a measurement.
{"formula": "CoNbTe2", "space_group": "Cmce", "property": "magnetic ordering temperature, exchange couplings and magnons", "method": {"name": "r²SCAN linear response, with a classical Monte Carlo", "program": "The DFT code and UppASD 6.0.2"}, "notes": ["The spins are turned slightly, with all the electrons free to relax, and the energy is mapped on E = −Σ J e·e over pairs of unit vectors, so a positive J favours parallel spins.", "The Curie–Weiss temperature is much rougher than an ordering temperature, and can have the wrong sign where couplings compete.", "A coupling's neighbours are the number of such pairs that an atom of its first site has, on average.", "The values leave out spin–orbit coupling.", "The remaining notes are on the crystal's structure and ground state.", "A measured crystal that otherwise matches it is reported with a distortion to a lower symmetry, which the calculated one lacks.", "r²SCAN+rVV10 can give a metal moments that are too large, or that the real one lacks, and can choose the wrong order."], "caution": "Some of these results are doubtful; see the notes after them.", "values": {"neel_temperature_K": 103, "mean_field_temperature_K": 322, "curie_weiss_temperature_K": 227, "model_keeps_the_order": true, "magnon_bandwidth_meV": 269, "fastest_magnon_speed_km_per_s": 21, "slowest_magnon_speed_km_per_s": 9.9, "mean_spins_with_what_they_induce_μB": {"Co": 1.24}, "chief_couplings": [{"pair": "Co–Co", "distance_Å": 2.51, "neighbours": 1, "spins": "parallel", "J_meV": 63.7}, {"pair": "Co–Co", "distance_Å": 4.14, "neighbours": 2, "spins": "opposed", "J_meV": 6.9}, {"pair": "Co–Co", "distance_Å": 4.75, "neighbours": 1, "spins": "parallel", "J_meV": -5.3}, {"pair": "Co–Co", "distance_Å": 5.31, "neighbours": 4, "spins": "opposed", "J_meV": -8.1}, {"pair": "Co–Co", "distance_Å": 6.29, "neighbours": 2, "spins": "parallel", "J_meV": 2.0}, {"pair": "Co–Co", "distance_Å": 6.36, "neighbours": 2, "spins": "opposed", "J_meV": 4.8}, {"pair": "Co–Co", "distance_Å": 8.33, "neighbours": 1, "spins": "parallel", "J_meV": 1.4}, {"pair": "Co–Co", "distance_Å": 8.33, "neighbours": 4, "spins": "parallel", "J_meV": 0.1}, {"pair": "Co–Co", "distance_Å": 10.86, "neighbours": 1, "spins": "parallel", "J_meV": 3.9}]}, "structure": {"cell": {"a": 7.863, "b": 14.681, "c": 6.292}, "sites": [["Co", "8f", 0, 0.0576, 0.1473], ["Nb", "8d", 0.2916, 0, 0], ["Te", "8e", 0.25, 0.1598, 0.25], ["Te", "8f", 0, 0.1106, 0.7544]], "relaxed_in": "r²SCAN+rVV10", "starting_structure": "a calculated one from the Materials Project"}, "ground_state": {"method": "r²SCAN+rVV10", "program": "dft", "energy_above_hull_meV_per_atom": 78, "magnetic_order": "antiferromagnetic"}, "notes_on_the_results": {"notes": ["In this calculation it is a metal.", "All of one atom's couplings add up to: Co +83.3 meV. In such a sum each counts as positive where it favours this order. The model fades them out between 12 and 24 Å, and each sum is of the faded ones, though the chief couplings are given whole. In the model, parallel spins lie 12 meV per spin above this order, with the structure held.", "In the model this order is stable against every small turn, so no spiral, canting or other order lies lower.", "Couplings that oppose this order cancel 34% of those that favour it. The Monte Carlo's figure is sensitive to errors in that share.", "The magnons are from linear spin-wave theory without anisotropy. The higher magnons would be broadened by the electrons' spin flips.", "The response is on a k-mesh of 256 points, with a smearing of 0.1 eV.", "A metal's distant couplings converge slowly. In our test on 142 metals of up to 16 atoms, by the force theorem, a k-mesh 1.5 times as fine, with the couplings faded out by 36 Å, changed the mean-field temperature by a median 1%. It changed those stiffnesses and magnon speeds that we would give as values by a median 3%, and one in ten by over 14%, and it reversed the order's stability against small turns in 9 of the metals.", "The remaining notes are on the crystal's structure and ground state.", "The crystal lies 78 meV per atom above another structure of this formula, one built by analogy with a form of CoTaTe₂, in space group P3m1."]}, "run_times": {"this_property": ["r²SCAN single point (16 atoms, 48 k-points, spin-polarised, light settings): 14 s on 16 vCPUs (AMD EPYC).", "r²SCAN single point with exchange couplings (16 atoms, 256 k-points, spin-polarised): 13 min on 16 vCPUs (Intel Xeon).", "UppASD, classical Heisenberg Monte Carlo temperature scan with the model's ground state and spin waves (4 spins and 1,264 couplings per cell, supercells of some thousands of spins): 4.7 min on 2 vCPUs (AMD EPYC).", "Together these used 3.7 vCPU-hours."]}}